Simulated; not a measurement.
{"formula": "La2Ir3Al9", "space_group": "Cmcm", "property": "Bader charges", "method": {"name": "r²SCAN, with Bader's analysis of the density", "program": "our DFT code", "known_error": "In our tests on over 100 crystals, our DFT code's and VASP's mean charges of an element differed by 0.01 e in the median, and by about 0.3 e at most, in perchlorates, where our DFT code's match a calculation with all the electrons."}, "notes": ["Sites are numbered by element in the order of the structure's list, and are given only where an element's atoms differ by 0.05 e or more.", "A Bader charge is not an oxidation state: in a salt it's usually smaller, and in an alloy it also counts how the atoms share the space.", "Our own script averages the atoms' charges, and gives any maximum of the density on a bond between two like atoms of a non-metal or metalloid to those atoms.", "Electrons between the atoms, as in an electride, count as an atom's unless the density has a maximum there.", "The values leave out spin–orbit coupling."], "values": {"mean_charges_e": {"La": 1.27, "Ir": -4.72, "Al": 1.29}, "charges_of_unlike_sites_e": {"Ir1": -4.77, "Ir2": -4.69, "Al1": 0.96, "Al2": 1.6, "Al3": 0.92, "Al4": 1.4}, "mean_basin_volumes_Å3": {"La": 20.9, "Ir": 37.5, "Al": 10.0}}, "structure": {"cell": {"a": 13.16, "b": 7.704, "c": 9.638}, "sites": [["La", "8g", 0.162, 0.1672, 0.25], ["Ir", "4a", 0, 0, 0], ["Ir", "8e", 0.3294, 0, 0], ["Al", "4c", 0, 0.8667, 0.25], ["Al", "8f", 0, 0.3348, 0.0395], ["Al", "8g", 0.1025, 0.5585, 0.25], ["Al", "16h", 0.1657, 0.1697, 0.572]], "relaxed_in": "r²SCAN", "starting_structure": "a calculated one from the Materials Project"}, "ground_state": {"method": "r²SCAN", "program": "our DFT code", "energy_above_hull_meV_per_atom": 0, "magnetic_order": "none"}, "run_times": {"this_property": ["Our DFT code, r²SCAN single point with Bader charges (28 atoms, 180 k-points): 37 s on 16 vCPUs (AMD EPYC)."]}}